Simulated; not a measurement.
{"formula": "Ag2Ge3Te4", "space_group": "C2/m", "property": "relaxed structure and formation energy", "method": {"name": "r²SCAN+rVV10", "program": "dft"}, "notes": ["A learned potential took the relaxation's first steps, and DFT finished it. No distortion of lower symmetry was looked for, except any that an order of spins or orbitals brings, so the crystal may be unstable against one.", "The values with spin–orbit coupling rest on a further run, with no atom moved. All the others leave it out.", "The hull is built from a list of measured and predicted phases of these elements, in the same method. Most of those were relaxed by a learned potential and then loosely by DFT, which in a few left the potential's cell as it was.", "In our tests the cohesive energies of 22 transition metals missed by 0.4 eV per atom on average, and a compound carries its elements' errors in proportion.", "A label such as Ge1 counts that element's sites, in the structure's order.", "The formation energy is relative to fcc Ag, diamond Ge and trigonal Te.", "Our list of phases has no other structure of this formula, so none was compared.", "r²SCAN+rVV10 puts Cu's and Ag's filled d levels too high, so such a compound's gap is typically 0.6 to 1.1 eV too narrow, and can close."], "caution": "Some of these results are doubtful; see the notes after them.", "structure": {"cell": {"a": 13.888, "b": 4.369, "c": 9.815, "beta": 126.91}, "sites": [["Ag", "4i", 0.3046, 0, 0.6082], ["Ge", "2a", 0, 0, 0], ["Ge", "4i", 0.37, 0, 0.2276], ["Te", "4i", 0.0489, 0, 0.3427], ["Te", "4i", 0.3215, 0, 0.9119]], "relaxed_in": "r²SCAN+rVV10", "before_relaxation": {"source": "a calculated one from the Alexandria database", "space_group": "C2/m", "cell": {"a": 14.114, "b": 4.407, "c": 10.535, "beta": 128.08}, "sites": [["Ag", "4i", 0.2937, 0, 0.6109], ["Ge", "2a", 0, 0, 0], ["Ge", "4i", 0.3708, 0, 0.2044], ["Te", "4i", 0.049, 0, 0.3221], ["Te", "4i", 0.3177, 0, 0.9027]]}}, "values": {"formation_energy_eV_per_atom": 0.028, "energy_above_hull_meV_per_atom": 101, "cohesive_energy_eV_per_atom": 3.14, "band_gap_eV": 0.38, "gap_is_direct": false, "least_direct_gap_eV": 0.8, "density_g_per_cm3": 6.58, "volume_Å3_per_atom": 26.45, "magnetic_order": "none", "formation_energy_with_spin_orbit_eV_per_atom": 0.036, "band_gap_with_spin_orbit_eV": 0.38, "least_direct_gap_with_spin_orbit_eV": 0.78, "dimensions_of_bonding": 3, "is_polar": false, "nearest_neighbours_Å": {"Ge–Te": 2.75, "Ag–Ag": 2.78, "Ag–Te": 2.82}, "neighbours": {"Ag": "2 Ag at 2.78 Å and 4 Te (2 at 2.82, 1 at 2.85 and 1 at 2.88 Å) [AgTe₄, with angles of 101, 103 and 122°]", "Ge1": "6 Te (2 at 3.01 and 4 at 3.02 Å) [GeTe₆ octahedron, angles 85 to 95°]", "Ge2": "5 Te (1 at 2.75, 2 at 2.98 and 2 at 3.06 Å) [GeTe₅ square pyramid]", "Te1": "3 Ag (2 at 2.82 and 1 at 2.88 Å) and 3 Ge (2 at 2.98 and 1 at 3.01 Å)", "Te2": "5 Ge (1 at 2.75, 2 at 3.02 and 2 at 3.06 Å) and 1 Ag at 2.85 Å"}, "shortest_distances_of_other_pairs_Å": {"Ag–Ge": 3.78}, "lowest_mixture_of_other_formulas": [{"formula": "GeTe", "space_group": "R-3m", "share_of_atoms": 0.667, "formation_energy_eV_per_atom": -0.069, "structure_is_from": "Alexandria"}, {"formula": "Ag2Te", "space_group": "P2_1/c", "share_of_atoms": 0.333, "formation_energy_eV_per_atom": -0.081, "structure_is_from": "the Materials Project"}], "energy_above_that_mixture_meV_per_atom": 101}, "notes_on_the_results": {"notes": ["With a gap as narrow as this crystal's, r²SCAN+rVV10 can put the wrong valley lowest, as it does in Ge.", "Through its 4 Te, Ag shares edges with 2 Ag and 3 Ge, and corners with 2 Ag (Ag–Te–Ag 101°) and 8 Ge. Through its 6 Te, Ge1 shares edges with 4 Ag and 8 Ge, and corners with 2 Ag and 4 Ge (Ge–Te–Ge 172°). Through its 5 Te, Ge2 shares edges with 1 Ag and 7 Ge, and corners with 7 Ag and 2 Ge (Ge–Te–Ge 172°).", "No moments survive from a start with parallel spins.", "The band gap is indirect, from a point near k = (1, 0.42, −0.5) to the zone-boundary point k = (0, 0, 0.5). The least direct gap lies at the zone-boundary point k = (0, 0, 0.5). Here k is in the reciprocal axes of the conventional cell."], "on_the_method": {"known_error": "On compounds with a large volume per atom in our tests, it missed measured formation enthalpies by 0.06 eV per atom and volumes by 1.7% on average. Its competing phases and elements may have used any of our builds. Put on one zero, their energies agreed within 0.13 meV per atom in nine of ten, but about one magnetic run in fifty ended in another state."}}, "run_times": {"relaxation_and_ground_state": ["The learned potential PET-MAD, first guess at the structure, which DFT may not use (9 atoms): 10 s on 4 vCPUs (Intel Xeon).", "r²SCAN+rVV10 single point, 2 runs (9 atoms): 10 s (60 k-points) and 15 s (48 k-points, spin-polarised) on 4 vCPUs (AMD EPYC).", "r²SCAN+rVV10 single point (9 atoms, 192 k-points): 7 s on 16 vCPUs (AMD EPYC).", "r²SCAN+rVV10 relaxation, 2 runs (9 atoms): 14 s (81 k-points, 8 steps) and 15 s (180 k-points, 6 steps) on 16 vCPUs (AMD EPYC).", "r²SCAN+rVV10 single point with band energies, 2 runs (9 atoms, 108 k-points): 9 s (bands at 55 k-points) and 16 s (bands at 158 k-points) on 16 vCPUs (AMD EPYC).", "r²SCAN+rVV10+SOC single point with band energies (9 atoms, 60 k-points, bands at 11 k-points): 11 s on 16 vCPUs (AMD EPYC).", "Together these used 22 vCPU-minutes."]}}